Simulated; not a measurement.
{"subject": "InGaZnO₄ with V on 11.1% of the In sites (1.4×10²¹ cm⁻³)", "series": ["Dopants on 11.1% of the In sites of InGaZnO₄ (1.4×10²¹ cm⁻³)", "V on In in InGaZnO₄"], "host": {"name": "InGaZnO₄", "space_group": "R3m", "conventional_vectors_ang": {"a": [-1.655, 2.867, 0.0], "b": [3.311, 0.0, 0.0], "c": [0.0, 0.0, -25.765]}, "about": "Its lattice was relaxed beforehand in our DFT code, with r²SCAN. It's a crystal with its Ga and Zn in separate layers. Real IGZO has those mixed, and in transistors is mostly amorphous.", "conduction_edge_at": "Γ", "valence_edge_at": "0.33 of the way from Γ to Z"}, "cell": {"about": "One neutral dopant in a periodic cell with the undoped lattice, so the dopants form an ordered array, all of them substitutional, with no pairs, clusters or compensating defects. It doesn't show whether so much can be dissolved, or how much of it would be active in a real sample. In particular, one neutral dopant can't form a negative DX centre by taking another's electron.", "formula": "Zn9In8Ga9O36V", "nearest_dopants_apart_ang": 9.9, "vectors_ang": [[-4.966, 8.601, 0.0], [9.932, 0.0, 0.0], [4.966, -0.956, -8.588]]}, "structure": {"method": "r²SCAN in VASP 6.6.1 (our patched build), on a k-mesh of 3×3×3, through Γ, with our own optimiser. PBEsol first relaxed 6 starts with no symmetry in a cell of 63 atoms: the dopant on its site, with its neighbours moved out or in, with a bond broken in either of two ways, and shaken. r²SCAN then relaxed the lowest few there, each with the symmetry that it nearly had, and the best once more with no symmetry and a bond stretched. That search was repeated in a cell of 28 atoms, where free electrons cost more, and its best form, if new, was tried too. A form with less symmetry is taken only if it's lower by about 0.03 eV. In r²SCAN, a dopant whose valence differs from the replaced atom's began with a moment, and unless one is given lost it, or was lower without it. A hybrid's own relaxation, which wasn't run, might trap a carrier that this leaves free.", "known_error": "The search can miss a lower form for a dopant with two or more spare electrons. ", "site": "In site, beside 6 O", "point_group": "m", "dopant's_move_ang": 0.02, "bonds_ang": ["O 2.067", "O 2.067", "O 2.074", "O 2.084", "O 2.084", "O 2.093"], "moment_bohr_magnetons": 2.0, "the_replaced_atom's_bonds_ang": ["O 2.185", "O 2.185", "O 2.185", "O 2.191", "O 2.191", "O 2.191"], "atoms_near_the_dopant_ang": ["V 0.000 0.000 0.000", "O 1.552 0.900 1.026", "O -1.552 0.900 1.026", "O 0.000 -1.798 1.035", "O 1.566 -0.908 -1.032", "O -1.567 -0.908 -1.032", "O 0.000 1.818 -1.039", "O 0.000 -0.003 -3.084", "In 1.644 -2.846 0.011", "In -1.644 -2.846 0.011", "In 3.287 0.001 0.009", "In -3.287 0.001 0.009", "In -1.642 2.850 0.008", "In 1.642 2.850 0.008", "Zn 1.638 0.945 3.003", "Zn -1.638 0.945 3.003", "Ga 0.000 1.902 -2.998", "Ga 1.650 -0.947 -3.000", "Ga -1.650 -0.947 -3.000", "Zn 0.000 -1.891 3.010", "O 0.000 0.006 3.628", "O 3.305 -1.907 1.067", "O -3.305 -1.907 1.067", "O 0.000 -3.822 -1.047", "O 0.000 3.817 1.070", "O 3.311 1.915 -1.044", "O -3.311 1.915 -1.044"], "other_forms": [{"energy_over_it_eV": 0.03, "site": "In site, beside 6 O", "point_group": "m", "dopant's_move_ang": 0.01, "bonds_ang": ["O 2.056", "O 2.074", "O 2.074", "O 2.080", "O 2.080", "O 2.084"], "moment_bohr_magnetons": 2.0}], "notes": ["This cell's shape keeps only a mirror of the crystal's symmetry.", "Another site or form lies close, and the other methods might prefer it.", "The run for its stress leaves a force of 0.32 eV/Å, so its structure is uncertain. That run and the bands' may have filled the dopant's orbitals otherwise than the relaxation, so its strain and levels are uncertain too."]}, "lattice_strain": {"method": "r²SCAN in VASP 6.6.1 (our patched build): the doped cell's stress, less the undoped cell's and corrected for the plane waves' cutoff and the forces left on its atoms, over the host's stiffness. This is the strain that would free the cell, to first order, averaged over the dopant's orientations. It includes the free carriers' own effect. The bands below are at the undoped lattice, and the gap's further change is the undoped host's under this strain, in r²SCAN.", "known_error": "Against measured lattices, for 17 dopants in Si, Ge, diamond, GaAs, GaSb and two oxides, the median error in the strain over the dopants' density was 0.25 Å³, or 9%, with every sign right, which passed our check. In those oxides, Nb's in SrTiO₃ was 1% too large, and Sn's in In₂O₃ 37% too small. It has no layered host.", "mean_linear_strain_percent": -0.282, "linear_strain_over_the_dopants'_density_ang3": -2.07, "gap's_further_change_eV": 0.028}, "bands": {"method": "Each method is a self-consistent run in VASP 6.6.1 (our patched build) on the structure above, with a Gaussian smearing of 0.08 eV and no spin–orbit coupling. Our own script unfolds its orbitals by projecting them on the host's Bloch states. A doped cell's band edge is where most of the weight of the host's edge state has gone, so the dopant's own states may lie in the gap beyond it. Where the dopant splits degenerate states, an edge or valley is the mean of those that fold onto one k-point of the cell. Changes are from the same cell with no dopant, and an edge's own shift is against the mean potential at the cores of the host's atoms beyond the dopant's neighbours. A share on an atom is that of the weight within all the atoms' spheres. Carriers count as free where over half of their orbital (or 35%, if that gives a whole number of them) lies on the host's few states nearest the edge, or nearly all on its nearest dozen, and the edge itself holds some. Two filled orbitals that share one such state evenly count as one. The plane waves reach 430 eV, with the PAW files Ga_d_GW, In_d_GW, O_GW, V_sv and Zn_GW. The array folds host states near the conduction edge onto each other, and the dopant's self-consistent potential mixes them. The scattering potential is the root-mean-square matrix element between those that first become nearly level, about 1.51 eV from the edge and 0.73 Å⁻¹ apart, times the cell's volume. Where a second band is nearly level at the same wavevector, the mean includes the element with it too, which may be zero by symmetry. In the Born approximation the rate of scattering between them goes as its square. It isn't a mobility, and says nothing of scattering between other states. It's left out where the dopant mixes them strongly with further levels. Levels are from the doped cell's valence edge, and their ranges are over the k-points that were run. The dopant's own are the states with over a quarter of their weight on it, within the energies that were looked at.", "known_error": "Which of a dopant's carriers are bound, and its own levels, weren't checked against measurements, and one dopant in a cell can't be a mixture of charge states. Mo on 6.25% of In₂O₃'s In sites has no free electrons here in HSE06, though measured Mo-doped films have 2 to 5×10²⁰ cm⁻³. In our tests on F in ZnO and Al in Si, a cutoff of 620 eV with finer grids moved the meta-GGAs' change of gap, Fermi level and mass by at most 1%. For Al in 54 atoms of Si, a finer k-mesh moved HSE06's by 3%, 1% and under 1%. The array's shape matters. For 147 dopants in two shapes of cell, scaled to one concentration, r²SCAN's change of gap differed by a median of 0.012 eV (28% of it), and for one in ten by over 0.04 eV, or more than its own size. ", "HSE06, a screened hybrid": {"k_mesh": "2×2×2, shifted off Γ", "spin": "It was started with a moment, and the array's moments are all parallel. An edge's level is the two spins' mean.", "outcome": "It gives no free carriers.", "moment_bohr_magnetons": {"cell": 2.0, "in_the_dopant's_sphere": 1.89, "in_its_neighbours'": -0.06}, "undoped_gap_eV": 2.995, "gap_change_eV": 0.101, "conduction_edge": {"shift_eV": 0.106, "weight_kept_percent": 99, "on_the_dopant_percent": 0.9, "minority_spin_over_majority_eV": 0.006}, "valence_edge": {"shift_eV": 0.005, "weight_kept_percent": 98, "on_the_dopant_percent": 0.2, "minority_spin_over_majority_eV": 0.003}, "gap_between_the_cell's_filled_and_empty_bands_at_the_k_points_run_eV": 1.963, "scattering_potential_for_electrons_eV_ang3": 57.0, "impurity_bands_in_the_gap": [{"spin": "majority", "mean_eV": 1.05, "range_eV": [0.96, 1.13], "filled_percent": 100, "on_the_dopant_percent": 81, "on_its_neighbours_percent": 10, "can_hold_electrons": 2}], "dopant's_own_levels": [{"shell": "d", "lies": "in the gap", "spin": "majority", "mean_eV": 1.05, "range_eV": [0.97, 1.12], "filled_percent": 100, "on_the_dopant_percent": 81}, {"shell": "d", "lies": "in the conduction band", "spin": "majority", "mean_eV": 4.39, "range_eV": [4.36, 4.42], "filled_percent": 0, "on_the_dopant_percent": 86}, {"shell": "d", "lies": "in the conduction band", "spin": "minority", "mean_eV": 5.43, "range_eV": [5.33, 5.5], "filled_percent": 0, "on_the_dopant_percent": 79}, {"shell": "d", "lies": "in the conduction band", "spin": "majority", "mean_eV": 6.4, "range_eV": [6.03, 7.04], "filled_percent": 0, "on_the_dopant_percent": 57}], "energies_looked_at_eV": [-1.2, 6.6], "notes": ["The cell's own gap is narrower than that between these edges, since other states lie between them."]}, "r²SCAN, a meta-GGA": {"k_mesh": "3×3×3, through Γ", "spin": "It was started with a moment, and the array's moments are all parallel. An edge's level is the two spins' mean.", "outcome": "It gives no free carriers.", "moment_bohr_magnetons": {"cell": 2.0, "in_the_dopant's_sphere": 1.87, "in_its_neighbours'": -0.06}, "undoped_gap_eV": 1.749, "gap_change_eV": 0.112, "conduction_edge": {"shift_eV": 0.11, "weight_kept_percent": 95, "on_the_dopant_percent": 2.6, "minority_spin_over_majority_eV": 0.001}, "valence_edge": {"shift_eV": -0.002, "weight_kept_percent": 99, "on_the_dopant_percent": 0.1, "minority_spin_over_majority_eV": 0.002}, "conduction_band_at_the_level_that_one_electron_for_each_dopant_would_reach": {"slope_over_the_undoped_band's": 0.95, "with_only_the_seven_nearest_put_down_to_the_array": 0.95, "with_the_array's_own_slowing": 0.93, "weight_kept_percent": 93, "on_the_dopant_percent": 4.0, "mostly_in_its_shell": "d", "on_the_replaced_atom_when_undoped_percent": 3.0}, "scattering_potential_for_electrons_eV_ang3": 41.0, "impurity_bands_in_the_gap": [{"spin": "majority", "mean_eV": 1.54, "range_eV": [1.47, 1.61], "filled_percent": 100, "on_the_dopant_percent": 86, "on_its_neighbours_percent": 7, "can_hold_electrons": 2}], "energies_looked_at_eV": [-1.1, 5.4], "notes": ["The cell's own gap is narrower than that between these edges, since other states lie between them."]}, "TASK, a meta-GGA made for band gaps": {"k_mesh": "3×3×3, through Γ", "spin": "It was started with a moment, and the array's moments are all parallel. An edge's level is the two spins' mean.", "outcome": "It gives no free carriers.", "moment_bohr_magnetons": {"cell": 2.0, "in_the_dopant's_sphere": 1.99, "in_its_neighbours'": -0.17}, "undoped_gap_eV": 2.671, "gap_change_eV": 0.113, "conduction_edge": {"shift_eV": 0.109, "weight_kept_percent": 95, "on_the_dopant_percent": 2.5, "minority_spin_over_majority_eV": 0.014}, "valence_edge": {"shift_eV": -0.004, "weight_kept_percent": 99, "on_the_dopant_percent": 0.1, "minority_spin_over_majority_eV": 0.001}, "gap_between_the_cell's_filled_and_empty_bands_at_the_k_points_run_eV": 0.903, "conduction_band_at_the_level_that_one_electron_for_each_dopant_would_reach": {"slope_over_the_undoped_band's": 0.94, "with_only_the_seven_nearest_put_down_to_the_array": 0.94, "with_the_array's_own_slowing": 0.92, "weight_kept_percent": 92, "on_the_dopant_percent": 4.1, "mostly_in_its_shell": "d", "on_the_replaced_atom_when_undoped_percent": 2.8}, "scattering_potential_for_electrons_eV_ang3": 46.0, "impurity_bands_in_the_gap": [{"spin": "majority", "mean_eV": 1.64, "range_eV": [1.59, 1.7], "filled_percent": 100, "on_the_dopant_percent": 87, "on_its_neighbours_percent": 7, "can_hold_electrons": 2}, {"spin": "majority", "mean_eV": 2.62, "range_eV": [2.61, 2.63], "filled_percent": 0, "on_the_dopant_percent": 90, "on_its_neighbours_percent": 5, "can_hold_electrons": 1}], "dopant's_own_levels": [{"shell": "d", "lies": "in the gap", "spin": "majority", "mean_eV": 1.64, "range_eV": [1.59, 1.7], "filled_percent": 100, "on_the_dopant_percent": 87}, {"shell": "d", "lies": "in the gap", "spin": "majority", "mean_eV": 2.62, "range_eV": [2.61, 2.63], "filled_percent": 0, "on_the_dopant_percent": 90}, {"shell": "d", "lies": "in the conduction band", "spin": "majority", "mean_eV": 4.31, "range_eV": [4.25, 4.36], "filled_percent": 0, "on_the_dopant_percent": 72}, {"shell": "d", "lies": "in the conduction band", "spin": "minority", "mean_eV": 4.5, "range_eV": [4.4, 4.57], "filled_percent": 0, "on_the_dopant_percent": 76}, {"shell": "d", "lies": "in the conduction band", "spin": "majority", "mean_eV": 5.13, "range_eV": [4.92, 5.29], "filled_percent": 0, "on_the_dopant_percent": 63}, {"shell": "d", "lies": "in the conduction band", "spin": "minority", "mean_eV": 5.95, "range_eV": [5.46, 7.16], "filled_percent": 0, "on_the_dopant_percent": 58}], "energies_looked_at_eV": [-1.2, 6.3], "notes": ["The cell's own gap is narrower than that between these edges, since other states lie between them."]}, "no_result": {"LAK": "The electrons didn't reach self-consistency in LAK."}}, "run_times": ["PBEsol relaxation of a doped cell in VASP, 12 runs (28 to 63 atoms): 142 to 1,460 s each on 8 vCPUs (AMD EPYC, Intel Xeon).", "r²SCAN relaxation of a doped cell in VASP, 5 runs (28 to 63 atoms): 2,531 to 9,854 s each on 32 vCPUs (AMD EPYC, Intel Xeon).", "r²SCAN relaxation of a doped cell in VASP, 2 runs (28 atoms): 1,013 to 1,994 s each on 16 vCPUs (AMD EPYC).", "r²SCAN bands of the doped cell in VASP (63 atoms): 1,343 s on 32 vCPUs (AMD EPYC).", "r²SCAN bands of the undoped cell in VASP (63 atoms): 956 s on 32 vCPUs (AMD EPYC).", "TASK bands of the doped cell in VASP (63 atoms): 3,049 s on 32 vCPUs (Intel Xeon).", "TASK bands of the undoped cell in VASP (63 atoms): 1,059 s on 32 vCPUs (AMD EPYC).", "the doped cell's bands in VASP, with no result, 2 runs: 4,768 to 6,654 s each on 32 vCPUs (AMD EPYC, Intel Xeon).", "HSE06 bands of the doped cell in VASP (63 atoms): 11,240 s on 32 vCPUs (Intel Xeon).", "HSE06 bands of the undoped cell in VASP (63 atoms): 5,249 s on 32 vCPUs (AMD EPYC).", "a cell's stress in VASP, with no result: 3,821 s on 32 vCPUs (Intel Xeon).", "r²SCAN stress of the doped cell in VASP (63 atoms): 4,584 s on 32 vCPUs (AMD EPYC).", "r²SCAN stress of the undoped cell in VASP (63 atoms): 613 s on 32 vCPUs (AMD EPYC)."]}